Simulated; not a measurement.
{"material": "amorphous Si₈₃Mg₁₇ oxynitride with 67% N", "nominal_atomic_percent": {"Mg": 7.17, "N": 38.74, "O": 19.08, "Si": 35.01}, "how_its_cells_were_made": "The learned potential PET-MAD-S 1.6 cooled 6 melts of about 98 atoms (starting temperature 3600 to 4300 K) at 79 to 96 K/ps, with its pressure corrected to DFT's, to 45% of their starting temperature, and then to 300 K in a few ps. VASP, in r²SCAN+rVV10 without spin, then relaxed each glass's atoms and volume at 0 K. Springs kept the hot anions from pairing. So fast a quench leaves more disorder than a real glass has, and the composition may really crystallise or unmix.", "cell": "Number 2 of 6. One cell's values scatter about the glass's.", "atoms_in_the_cell": {"Mg": 7, "N": 38, "O": 20, "Si": 35}, "structure": {"method": "A learned potential's quench, last relaxed in r²SCAN+rVV10 by our DFT code.", "cubic_cell_side_angstrom": 10.441, "positions_angstrom": {"Mg": [[1.14, 10.13, 6.99], [3.17, 3.9, 10.41], [8.51, 7.47, 4.47], [4.9, 6.08, 8.62], [1.22, 7.16, 2.21], [6.26, 8.15, 6.15], [10.23, 4.11, 4.12]], "N": [[3.56, 2.39, 9.12], [8.57, 5.29, 4.25], [0.83, 10.3, 10.1], [0.49, 3.84, 7.86], [7.27, 1.37, 1.72], [0.94, 2.86, 0.27], [4.57, 9.45, 5.67], [2.74, 0.58, 1.43], [10.37, 0.97, 2.09], [9.57, 4.92, 9.63], [6.14, 3.07, 8.43], [3.32, 8.65, 10.42], [3.14, 6.61, 1.98], [2.33, 8.94, 3.69], [7.14, 8.9, 3.7], [9.25, 3.44, 2.29], [3.54, 6.71, 4.88], [5.11, 3.17, 0.62], [8.33, 4.17, 7.08], [3.16, 10.24, 8.21], [1.48, 3.56, 2.93], [0.28, 5.54, 1.54], [8.91, 9.26, 8.46], [5.48, 0.47, 10.28], [7.99, 6.04, 1.31], [2.19, 4.09, 5.52], [9.7, 6.65, 7.52], [8.63, 1.06, 4.14], [4.43, 1.85, 6.54], [7.86, 9.44, 6.0], [4.32, 4.83, 7.13], [9.65, 7.7, 10.28], [6.67, 8.7, 1.0], [6.26, 3.78, 5.51], [6.68, 3.99, 2.73], [4.62, 9.64, 2.35], [4.15, 4.58, 3.69], [1.12, 8.46, 8.35]], "O": [[3.19, 5.84, 9.79], [6.17, 0.83, 4.76], [7.38, 6.99, 9.2], [8.57, 10.35, 0.22], [0.67, 0.03, 4.83], [3.35, 0.88, 4.27], [0.1, 2.62, 5.36], [9.84, 0.65, 6.76], [8.97, 2.44, 9.15], [5.06, 2.3, 3.21], [4.87, 7.88, 7.74], [1.82, 1.68, 7.04], [7.1, 6.48, 5.98], [7.55, 1.22, 7.49], [0.32, 8.07, 5.65], [1.88, 6.19, 6.95], [10.22, 8.16, 3.22], [2.51, 8.58, 6.4], [5.34, 6.62, 0.17], [5.54, 7.02, 3.01]], "Si": [[0.41, 3.84, 1.66], [0.68, 8.93, 4.27], [3.16, 10.34, 2.96], [8.85, 7.59, 8.71], [4.67, 0.73, 5.26], [3.31, 1.48, 7.8], [1.09, 1.06, 0.93], [5.24, 3.42, 6.93], [6.05, 2.63, 1.87], [3.12, 5.48, 6.17], [5.15, 2.22, 9.7], [8.9, 1.66, 2.45], [7.01, 10.43, 0.67], [9.59, 5.01, 7.91], [5.98, 8.58, 2.59], [4.15, 10.08, 0.71], [8.44, 10.32, 7.26], [0.81, 7.38, 7.13], [2.69, 3.83, 3.91], [3.69, 6.94, 0.43], [3.9, 9.05, 7.26], [5.59, 3.67, 3.96], [7.44, 10.28, 4.58], [3.3, 8.38, 4.98], [1.19, 3.11, 6.54], [4.11, 6.25, 3.28], [7.77, 2.75, 8.03], [10.31, 3.36, 9.45], [2.08, 9.3, 9.38], [9.54, 6.08, 0.48], [9.93, 1.1, 5.17], [8.11, 4.81, 2.6], [9.73, 9.45, 9.99], [6.91, 7.11, 0.39], [7.55, 4.95, 5.68]]}}, "density": {"method": "The volume that VASP's r²SCAN+rVV10 gave after the learned potential's quench.", "known_error": "It was 4% from the measured density (root mean square) in 45 oxide glasses and dense films.", "g_per_cm3": 2.93}, "thermal_conductivity": {"method": "Calculated by the harmonic theory of Allen and Feldman, in r²SCAN+rVV10 without spin, by our plane-wave PAW DFT code. That relaxed the cell's atoms again at its volume, to 0.003 eV/Å, and found its force constants by perturbation theory, at 500 eV and Γ. They were interpolated to 4×4×4 wavevectors, with the long-ranged forces of the Born charges. A mode's diffusivity sums its couplings to the others by the heat flux, and we gave that sum's delta function a Gaussian's standard deviation of 1.6 meV, which is four spacings of the lower half of the modes. The modes have Bose–Einstein statistics, and the structure is frozen at every temperature. Anharmonicity, the long free paths of sound waves, any electrons' heat and a film's interfaces are left out.", "known_error": "It usually reads low, and it failed its check on films. For about 55 bulk oxide glasses at room temperature, it gave a median 0.8 of the measured value, and 0.65 to 1.1 for eight in ten. About a quarter of those were measured as diffusivities, which we multiplied by our own heat capacities. For 19 oxide and nitride films the median was 0.8 too, but that range was 0.5 to 1.6, and it predicted the changes between one laboratory's films no better than assuming none. In–Zn and In–Ga–Zn oxides read 0.45 to 0.75, and no oxide of Hf or Zr could be checked. Other temperatures are nearly unchecked, and the cold values can be much lower still, as Si₃N₄'s was at 100 K.", "cautions": ["Some of these results are doubtful; see the notes after them."], "at_300_k_w_per_m_k": 1.28, "along_x_y_and_z_at_300_k_w_per_m_k": [1.25, 1.28, 1.29], "by_temperature_w_per_m_k": {"100 K": 0.495, "150 K": 0.783, "200 K": 0.999, "250 K": 1.16, "300 K": 1.28, "400 K": 1.43, "500 K": 1.53, "600 K": 1.59}, "notes_on_the_results": {"cautions": ["In this cell, halving or doubling the Gaussian changes the value at 100 K by 11%."]}}, "dielectric_response": {"method": "Perturbation theory in r²SCAN+rVV10 by our DFT code, on a shifted 2×2×2 mesh, with the ions' part from the harmonic modes at Γ. One soft mode can dominate that part in a cell.", "known_error": "These weren't themselves checked against measurements. In 356 oxide cells both constants were a median 2% above those of a method in VASP, whose static constant erred by about 25% against measured oxides. That one was 1.6 to 1.8 times too high for five of nine films with much La or Zr, and only 0.4 to 0.6 of the four highest measured constants, those of Nb₂O₅, SrTa₂O₆, LaLuO₃ and a bismuth borate.", "electronic_dielectric_constant": 3.59, "static_dielectric_constant": 8.59, "mean_born_charges_e": {"Mg": 2.13, "N": -2.35, "O": -1.94, "Si": 3.23}}, "run_times": ["r²SCAN+rVV10 relaxation, perturbation theory with a field and Allen–Feldman sums in our DFT code (100 atoms): 420 s on 16 vCPUs (AMD EPYC)."]}